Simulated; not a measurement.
{"formula": "ZnInGaTe2Se2", "space_group": "P1", "property": "piezoelectric response", "method": {"name": "r²SCAN+rVV10, from the Berry phases and stresses of strained cells, the Born charges and the vibrations at Γ, at 0 K, with the response to a field in r²SCAN", "program": "dft", "known_error": "In our tests of r²SCAN on three crystals like wurtzite, d₃₃ was 2 to 20% from the measured one, and a soft crystal's coefficients, or those whose electrons' and atoms' parts largely cancel, can be much further off."}, "notes": ["The coefficients are the independent ones of one domain, in Voigt's notation, with x along a and y in the plane of a and b. e is for a held strain, and d for a free crystal. Both change sign in the inverted crystal.", "The values leave out spin–orbit coupling.", "The remaining notes are on the crystal's structure and ground state.", "The gap in r²SCAN+rVV10 is typically 20 to 30% too narrow, by our tests.", "With spin–orbit coupling a gap in r²SCAN+rVV10 is usually too narrow, so it needn't be nearer the real one than the gap without."], "structure": {"cell": {"a": 5.882, "b": 5.954, "c": 7.055, "alpha": 113.91, "beta": 114.61, "gamma": 89.97}, "sites": [["Zn", "1a", 0, 0, 0], ["In", "1a", 0.5017, 0.4669, 0.0059], ["Ga", "1a", 0.7282, 0.2311, 0.5031], ["Te", "1a", 0.1091, 0.6143, 0.7198], ["Te", "1a", 0.9141, 0.8721, 0.2844], ["Se", "1a", 0.364, 0.3589, 0.2714], ["Se", "1a", 0.6174, 0.0844, 0.7354]], "relaxed_in": "r²SCAN+rVV10", "starting_structure": "a calculated one from the Open Quantum Materials Database"}, "values": {"largest_longitudinal_e_C_per_m2": 0.22, "largest_longitudinal_d_pC_per_N": 3.9, "largest_shear_d_pC_per_N": 7.3, "size_of_hydrostatic_d_pC_per_N": 0.6, "largest_longitudinal_g_mV_m_per_N": 39.9, "largest_thickness_coupling_k2_percent": 0.6, "largest_shear_thickness_coupling_k2_percent": 1.1, "largest_clamped_film_e31f_C_per_m2": 0.17, "largest_harvesting_figure_GPa": 0.3, "e_C_per_m2": {"e11": -0.05, "e12": -0.02, "e13": -0.03, "e14": 0.1, "e15": -0.06, "e16": 0.01, "e21": -0.01, "e22": 0.01, "e23": 0.0, "e24": 0.05, "e25": 0.11, "e26": -0.01, "e31": -0.04, "e32": 0.04, "e33": -0.01, "e34": 0.01, "e35": -0.04, "e36": 0.17}, "d_pC_per_N": {"d11": -1.5, "d12": 0.7, "d13": 0.2, "d14": 3.6, "d15": -1.9, "d16": 0.5, "d21": -0.4, "d22": 0.5, "d23": 0.1, "d24": 1.8, "d25": 3.6, "d26": -0.6, "d31": -1.7, "d32": 1.6, "d33": 0.0, "d34": 0.7, "d35": -1.3, "d36": 6.5}}, "ground_state": {"method": "r²SCAN+rVV10", "program": "dft", "energy_above_hull_meV_per_atom": 28, "magnetic_order": "none"}, "notes_on_the_results": {"notes": ["Elastic constants, with the atoms free and no field: C₁₁ = 52.4, C₁₂ = 25.0, C₁₃ = 31.7, C₂₂ = 53.3, C₂₃ = 30.7, C₃₃ = 56.2, C₄₄ = 31.0, C₅₅ = 30.6 and C₆₆ = 25.8 GPa, among others.", "The longitudinal e is largest in size along (x, y, z) = (0.69, −0.43, 0.58), at −0.22 C/m². Of that, +0.54 comes from the electrons with the atoms held, and −0.76 from the atoms' shifts.", "A plate's most nearly longitudinal thickness vibration has a coupling k² of up to 0.6%, with the plate's normal along (x, y, z) = (0.76, −0.38, 0.52). Along it, the static permittivity with the cell held is 10.9, and the stiffness against stretching is 75 GPa. A shear thickness vibration's k² is up to 1.1%, with the normal along (x, y, z) = (0.14, −0.69, 0.71). Its motion is along (x, y, z) = (0.99, 0.13, −0.06), with an e of 0.17 C/m² in size and a stiffness at zero field of 27.6 GPa. The static permittivity along that normal is 11.2.", "In a film that its substrate holds in the plane, the transverse coefficient e₃₁,f, which is the charge on its faces for a stretch in the plane, is up to 0.17 C/m² in size, with the film's normal along (x, y, z) = (0.07, 0.00, 1.00). With that normal, e₃₁,f is +0.17 C/m² for a stretch along (x, y, z) = (0.61, 0.79, −0.04), against −0.17 for one across that. Of the +0.17, −0.52 comes from the electrons with the atoms held, and +0.69 from the atoms' shifts. The harvesting figure e₃₁,f²/ε is up to 0.30 GPa, with the normal along (x, y, z) = (0.05, 0.05, 1.00), where the film's relative permittivity is 11.3.", "In size, the largest longitudinal d is 3.9 pC/N, along (x, y, z) = (0.74, −0.39, 0.56). The largest voltage coefficient g of a plate with electrodes on its faces, which is d over the free crystal's permittivity, both along its normal, is 39.9 mV m/N, along (x, y, z) = (0.75, −0.39, 0.54). The largest shear coefficient of any cut is 7.3 pC/N in size, with the field along (x, y, z) = (0.01, 0.00, 1.00), and the shear in the plane normal to the field. The hydrostatic coefficient, which is the polarisation that an equal pressure on all sides gives, is 0.6 pC/N in size."]}, "run_times": {"this_property": ["r²SCAN+rVV10 finite-difference Γ-point phonons with their ground state (7 atoms, 96 k-points): 3.7 min on 16 vCPUs (Intel Xeon).", "r²SCAN DFPT permittivity and Born charges with their ground state (7 atoms, 96 k-points, 294-point k-mesh for the density and further k-points of its own for the field's response): 3.3 min on 16 vCPUs (Intel Xeon).", "r²SCAN+rVV10 single point with Berry-phase polarisation, 13 runs (7 atoms, 180 k-points): 13 to 30 s each on 16 vCPUs (Intel Xeon), summing to 4.3 min.", "Together these used 3.0 vCPU-hours."]}}